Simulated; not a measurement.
{"formula": "NaZn(BH4)3", "space_group": "P2_1/c", "property": "electric field gradients and quadrupole couplings", "method": {"name": "r²SCAN", "program": "dft", "known_error": "In our tests on 74 crystals, 83 quadrupole couplings of various elements lay typically 10% from the measured ones, and within 25% four times in five, though small ones can be far off."}, "notes": ["The gradients are for atoms at rest. Vzz is the tensor's principal value of largest size. A coupling is the size of eQVzz/h, for the isotope's tabulated quadrupole moment Q (Stone, IAEA, INDC(NDS)-0833, 2021). A site's number counts its element's sites in the structure's order.", "Our tests had no ²H.", "The remaining notes are on the crystal's structure and ground state.", "The gap in r²SCAN is typically 20 to 30% too narrow, by our tests."], "caution": "The crystal's structure or ground state is in some doubt; see the notes after the results.", "structure": {"cell": {"a": 9.332, "b": 4.395, "c": 16.12, "beta": 101.73}, "sites": [["Na", "4e", 0.202, 0.1287, 0.3474], ["Zn", "4e", 0.2673, 0.744, 0.5974], ["B", "4e", 0.1536, -0.2956, 0.2045], ["B", "4e", 0.1755, 0.6239, 0.4638], ["B", "4e", 0.499, 0.8559, 0.6253], ["H", "4e", -0.0374, 0.2877, 0.2823], ["H", "4e", 0.2125, 0.5547, 0.6868], ["H", "4e", 0.0588, -0.0238, 0.9295], ["H", "4e", 0.2346, 0.5907, 0.2643], ["H", "4e", 0.13, -0.0221, 0.6446], ["H", "4e", 0.1517, 0.8787, 0.4916], ["H", "4e", 0.2673, 0.6456, 0.4211], ["H", "4e", 0.2241, 0.0622, 0.0216], ["H", "4e", 0.3989, 0.4509, 0.1038], ["H", "4e", 0.4359, 0.0641, 0.306], ["H", "4e", 0.4366, 0.1522, 0.4322], ["H", "4e", 0.4536, -0.0935, 0.1341]], "relaxed_in": "r²SCAN", "starting_structure": "a calculated one from the Materials Project"}, "values": {"sites": {"Na": {"Vzz_1e21_V_per_m2": -0.6, "asymmetry": 0.44, "isotope": "23Na", "quadrupole_coupling_size_MHz": 1.51, "highest_NQR_line_MHz": 0.78}, "Zn": {"Vzz_1e21_V_per_m2": 7.15, "asymmetry": 0.33, "isotope": "67Zn", "quadrupole_coupling_size_MHz": 21.1, "highest_NQR_line_MHz": 6.19}, "B1": {"Vzz_1e21_V_per_m2": -0.81, "asymmetry": 0.48, "Vzz_axis": "at 29° to the line to its nearest atom, an H", "isotope": "11B", "quadrupole_coupling_size_MHz": 0.797, "highest_NQR_line_MHz": 0.414}, "B2": {"Vzz_1e21_V_per_m2": -1.02, "asymmetry": 0.34, "Vzz_axis": "at 30° to the line to its nearest atom, an H", "isotope": "11B", "quadrupole_coupling_size_MHz": 1.0, "highest_NQR_line_MHz": 0.51}, "B3": {"Vzz_1e21_V_per_m2": -1.1, "asymmetry": 0.34, "Vzz_axis": "at 30° to the line to its nearest atom, an H", "isotope": "11B", "quadrupole_coupling_size_MHz": 1.08, "highest_NQR_line_MHz": 0.55}, "H1": {"Vzz_1e21_V_per_m2": 1.99, "asymmetry": 0.06, "isotope": "2H", "quadrupole_coupling_size_MHz": 0.138, "highest_NQR_line_MHz": 0.105}, "H2": {"Vzz_1e21_V_per_m2": 1.45, "asymmetry": 0.43, "isotope": "2H", "quadrupole_coupling_size_MHz": 0.1, "highest_NQR_line_MHz": 0.086}, "H3": {"Vzz_1e21_V_per_m2": 1.96, "asymmetry": 0.03, "isotope": "2H", "quadrupole_coupling_size_MHz": 0.135, "highest_NQR_line_MHz": 0.102}, "H4": {"Vzz_1e21_V_per_m2": 1.94, "asymmetry": 0.03, "isotope": "2H", "quadrupole_coupling_size_MHz": 0.134, "highest_NQR_line_MHz": 0.102}, "H5": {"Vzz_1e21_V_per_m2": 1.59, "asymmetry": 0.26, "isotope": "2H", "quadrupole_coupling_size_MHz": 0.11, "highest_NQR_line_MHz": 0.089}, "H6": {"Vzz_1e21_V_per_m2": 1.56, "asymmetry": 0.29, "isotope": "2H", "quadrupole_coupling_size_MHz": 0.108, "highest_NQR_line_MHz": 0.088}, "H7": {"Vzz_1e21_V_per_m2": 1.86, "asymmetry": 0.06, "isotope": "2H", "quadrupole_coupling_size_MHz": 0.128, "highest_NQR_line_MHz": 0.098}, "H8": {"Vzz_1e21_V_per_m2": 1.48, "asymmetry": 0.43, "isotope": "2H", "quadrupole_coupling_size_MHz": 0.102, "highest_NQR_line_MHz": 0.088}, "H9": {"Vzz_1e21_V_per_m2": 1.46, "asymmetry": 0.42, "isotope": "2H", "quadrupole_coupling_size_MHz": 0.101, "highest_NQR_line_MHz": 0.087}, "H10": {"Vzz_1e21_V_per_m2": 1.92, "asymmetry": 0.08, "isotope": "2H", "quadrupole_coupling_size_MHz": 0.133, "highest_NQR_line_MHz": 0.102}, "H11": {"Vzz_1e21_V_per_m2": 1.92, "asymmetry": 0.09, "isotope": "2H", "quadrupole_coupling_size_MHz": 0.133, "highest_NQR_line_MHz": 0.103}, "H12": {"Vzz_1e21_V_per_m2": 1.52, "asymmetry": 0.37, "isotope": "2H", "quadrupole_coupling_size_MHz": 0.105, "highest_NQR_line_MHz": 0.088}}}, "ground_state": {"method": "r²SCAN", "program": "dft", "energy_above_hull_meV_per_atom": 15, "magnetic_order": "none"}, "notes_on_the_results": {"notes": ["By Löwdin's projections, B1's p orbital along the axis of Vzz holds 1.01 electrons, and the two across it 0.94 each on average; B2's p orbital along the axis of Vzz holds 1.03 electrons, and the two across it 0.94 each on average; B3's p orbital along the axis of Vzz holds 1.03 electrons, and the two across it 0.92 each on average. These counts move charge from anions to cations, so they compare only between sites with like neighbours, and to about 0.03 electron. In our tests an imbalance of under 0.2 electron followed the gradient poorly.", "The remaining notes are on the crystal's structure and ground state.", "The crystal's relaxation moved far from the starting structure."]}, "run_times": {"this_property": ["r²SCAN single point with electric field gradients (68 atoms, 70 k-points): 14 s on 16 vCPUs (AMD EPYC).", "r²SCAN single point (68 atoms, 70 k-points): 24 s on 16 vCPUs (AMD EPYC).", "Together these used 10 vCPU-minutes."]}}